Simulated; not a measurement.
{"formula": "Te2SeO7", "space_group": "Pmn2_1", "property": "electronic permittivity and Born charges", "method": {"name": "HSE06 perturbation theory, with the ions held, on the structure from r²SCAN+rVV10", "program": "dft", "known_error": "In our tests of HSE06 on 19 crystals without moments, the electronic permittivity was typically 2% from the measured one, and at worst 35% too low."}, "notes": ["Those differ slightly, which adds to the error of any difference between the runs, and can by itself fail a check.", "The indices and the reflectance, at normal incidence, hold well below the gap and above the vibrations, and the polarisability is by Clausius and Mossotti's relation. A single permittivity is a mean over directions, and the single index and the reflectance follow from the mean electronic permittivity. The principal indices are listed lowest first, and the birefringence is their spread.", "Tensors have x along a and y in the plane of a and b, and a Born tensor is that of the atom at its site's listed position, with a row for each direction of the field. An element's sites are numbered in the structure's order.", "The structure's stability wasn't tested in HSE06.", "The values leave out spin–orbit coupling.", "The remaining notes are on the crystal's structure and ground state.", "The gap in r²SCAN+rVV10 is typically 20 to 30% too narrow, by our tests."], "caution": "Some of these results are doubtful; see the notes after them.", "structure": {"cell": {"a": 8.577, "b": 7.371, "c": 4.768}, "sites": [["Te", "4b", 0.2062, 0.1709, 0], ["Se", "2a", 0, 0.4595, 0.4315], ["O", "2a", 0, 0.103, 0.1293], ["O", "2a", 0, 0.3027, 0.6792], ["O", "2a", 0, 0.6649, 0.5561], ["O", "4b", 0.1588, 0.431, 0.2363], ["O", "4b", 0.2147, 0.9165, 0.8469]], "relaxed_in": "r²SCAN+rVV10", "starting_structure": "a calculated one from the Open Quantum Materials Database"}, "values": {"electronic_permittivity": 3.82, "refractive_index": 1.95, "principal_refractive_indices": [1.937, 1.961, 1.962], "birefringence": 0.025, "reflectance_below_the_gap": 0.104, "electronic_polarisability_Å3_per_formula_unit": 17.4, "electronic_permittivity_tensor": [[3.75, 0, 0], [0, 3.84, 0], [0, 0, 3.85]], "born_charges_e": [{"site": "Te", "mean": 5.02, "tensor": [[4.78, -1.31, -0.07], [-0.46, 5.25, 0], [0.65, 1.5, 5.05]]}, {"site": "Se", "mean": 3.9, "tensor": [[3.45, 0, 0], [0, 3.98, 0.63], [0, -0.81, 4.28]]}, {"site": "O1", "mean": -2.01, "tensor": [[-3.85, 0, 0], [0, -1.09, 0.12], [0, -0.12, -1.09]]}, {"site": "O2", "mean": -1.96, "tensor": [[-1.59, 0, 0], [0, -1.65, 0.9], [0, 1.49, -2.62]]}, {"site": "O3", "mean": -1.81, "tensor": [[-1.96, 0, 0], [0, -2.45, -0.48], [0, -0.22, -1.03]]}, {"site": "O4", "mean": -1.9, "tensor": [[-1.76, 0.48, 0.85], [0.54, -1.98, -0.93], [0.84, -0.78, -1.95]]}, {"site": "O5", "mean": -2.19, "tensor": [[-1.04, 1.23, 1.0], [0.27, -2.67, -1.24], [0.42, -1.95, -2.86]]}]}, "ground_state": {"method": "r²SCAN+rVV10", "program": "dft", "energy_above_hull_meV_per_atom": 37, "magnetic_order": "none"}, "notes_on_the_results": {"notes": ["The field's k-mesh was a little too coarse. So HSE06's response is corrected by two thirds of the change that r²SCAN shows from that mesh to a converged one, since HSE06's electronic permittivity changed by about that share in our tests. Uncorrected, the mean electronic permittivity is 3.80.", "Light that passes straight through the layers has indices of 1.937 and 1.962, which differ by 0.025."]}, "run_times": {"this_property": ["HSE06 single point (20 atoms, 12 k-points): 25 s on 16 vCPUs (AMD EPYC).", "HSE06 DFPT permittivity and Born charges with their ground state (20 atoms, 12 k-points): 10 min on 16 vCPUs (AMD EPYC).", "r²SCAN DFPT permittivity and Born charges with their ground state (20 atoms, 12 k-points): 49 s on 16 vCPUs (AMD EPYC).", "r²SCAN DFPT permittivity and Born charges with their ground state (20 atoms, 45 k-points, further k-points of its own for the field's response): 19 s on 16 vCPUs (AMD EPYC).", "Together these used 3.1 vCPU-hours."]}}